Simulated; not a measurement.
{"formula": "W3NiB3", "space_group": "Cmcm", "property": "surface energy and work function", "of": {"face": "(0 0 1)", "termination": "half a plane of Ni, with WB at 1.14 Å beneath it as cut"}, "method": {"name": "r²SCAN on a slab", "program": "dft", "known_error": "In our r²SCAN tests, work functions were 0.2 eV too low on average and up to 0.7 (37 faces of 16 crystals), and five elements' mean surface energies within 21% of measurement; compounds' are untested."}, "notes": ["The slab has no spin, so any moment that Ni would take up at the face is left out.", "The surface stress is rough: in our test on one face of a metal, it went from 0.8 to 1.9 N/m with the mesh and the thickness.", "The cut leaves half of one plane on each side, and a face that ends in a whole plane can have very different values.", "The cut breaks 29.9 W–Ni (2.66 to 2.68 Å), 14.9 Ni–B (2.08 Å), 14.9 W–B (2.50 Å) and 14.9 W–W (2.89 Å) bonds per nm², for the two new faces together.", "The slab is bare and stoichiometric. A learned potential (PET-OMat) chose its cut and starting positions, from which r²SCAN relaxed it. A reconstruction may have been missed, and no other thickness was tried.", "The values leave out spin–orbit coupling."], "values": {"surface_energy_J_per_m2": 3.48, "work_function_eV": 4.77, "tensile_surface_stress_averaged_over_directions_N_per_m": 4.3, "outer_atoms_move_out_from_slab_middle_A": {"Ni": -0.12}}, "structure": {"cell": {"a": 3.19, "b": 8.398, "c": 10.731}, "sites": [["W", "4c", 0, 0.0019, 0.25], ["W", "8f", 0, 0.2881, 0.1082], ["Ni", "4a", 0, 0, 0], ["B", "4c", 0, 0.7086, 0.25], ["B", "8f", 0, 0.4122, 0.6038]], "relaxed_in": "r²SCAN", "starting_structure": "a calculated one from the Materials Project", "slab": {"atoms": 28, "thickness_A": 10.7, "surface_cell": {"a": 3.19, "b": 8.4, "gamma": 90.0}}}, "ground_state": {"method": "r²SCAN", "program": "dft", "energy_above_hull_meV_per_atom": 0, "magnetic_order": "none"}, "notes_on_the_results": {"notes": ["Another cut of this face gives 3.61 J/m², as the mean of its two sides."]}, "run_times": {"this_property": ["The learned potential PET-OMat, first guess at the structure, which DFT may not use (14 atoms): 8 s on 4 vCPUs (Intel Xeon).", "The learned potential PET-OMat, screening and relaxations of candidate slabs, 4 runs: from 42 s (at most 112 atoms, 1 face) to 4.9 min (at most 112 atoms, 13 faces) on 16 vCPUs, summing to 7.7 min.", "r²SCAN relaxation in a fixed cell (70 atoms, 24 k-points, cell with vacuum, 7 steps): 5 s on one H100 GPU.", "r²SCAN relaxation in a fixed cell, 3 runs (cell with vacuum): from 20 s (14 atoms, 144 k-points, 5 steps) to 2.6 min (98 atoms, 20 k-points, 7 steps) on 16 vCPUs (AMD EPYC), summing to 3.6 min.", "r²SCAN single point (70 atoms, 54 k-points, cell with vacuum): 4 s on one H100 GPU.", "r²SCAN single point, 7 runs: from 20 s (14 atoms, 289 k-points, cell with vacuum) to 1.7 min (98 atoms, 42 k-points, cell with vacuum) on 16 vCPUs (AMD EPYC), summing to 5.4 min.", "Together these used 4.5 vCPU-hours and 10 s of an H100.", "These runs were for 4 cuts of its faces together."]}}